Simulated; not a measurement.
{"formula": "C7H6N2S", "space_group": "P2_1/m", "property": "orbital make-up of the electronic states", "method": {"name": "r²SCAN+rVV10, with Löwdin's projections of the states", "program": "our DFT code", "known_error": "In our tests on 61 crystals, our DFT code and VASP agreed within 0.05 eV on a centre and 1 point on a share nine times in ten, but another choice of orbitals often changes a share by 10 to 60% of itself, and typically moves a centre by 0.1 eV, or by 0.3 for an early metal's d and 0.7 for a metal's p."}, "notes": ["Our DFT code projects the states on free atoms' orbitals, made orthogonal by Löwdin's method, and our own script averages over energy, so counts and shares are approximate.", "A shell's centre is the mean energy of the middle 80% of its filled states, over all its element's atoms, and its marks are the means around their 10% and 90% points. Its count includes its share of the bonds, so a formally empty shell has one too.", "Energies are from the valence-band top, and states are counted down to −12 eV. A shell may have gaps between its marks, so its centre is a mean and needn't be a level. Weight in a distant band can pull a mark far out, and the centre too.", "The shares of the highest filled and the lowest empty state are means over any states that are degenerate with them. Those within 0.3 eV can differ, since a flatter band nearby can outweigh that state.", "The rest of the states lies in shells that aren't named, such as most elements' outer s, or in no orbital, as between the atoms.", "The remaining notes are on the crystal's structure and ground state.", "In a crystal of molecules, the gap in r²SCAN+rVV10 was typically 35 to 45% narrower than by G₀W₀ in our tests."], "caution": "Some of these results are doubtful; see the notes after them.", "values": {"filled_shells": {"C 2p": {"electrons_per_atom": 2.7, "centre_eV": -5.17, "lower_mark_eV": -9.7, "upper_mark_eV": -1.1}, "H 1s": {"electrons_per_atom": 0.6, "centre_eV": -6.52, "lower_mark_eV": -10.3, "upper_mark_eV": -3.7}, "N 2p": {"electrons_per_atom": 3.5, "centre_eV": -6.53, "lower_mark_eV": -11.0, "upper_mark_eV": -1.7}, "S 3p": {"electrons_per_atom": 4.4, "centre_eV": -1.7, "lower_mark_eV": -5.0, "upper_mark_eV": -0.1}}, "shares_within_0.3_eV_of_the_valence_band_top_percent": {"S 3p": 46, "C 2p": 40, "N 2p": 13, "the rest": 1}, "shares_within_0.3_eV_of_the_conduction_band_bottom_percent": {"C 2p": 76, "S 3p": 9, "N 2p": 7, "H 1s": 1, "the rest": 7}, "shares_of_the_highest_filled_state_percent": {"S 3p": 49, "C 2p": 38, "N 2p": 12, "H 1s": 1, "the rest": 1}, "shares_of_the_lowest_empty_state_percent": {"C 2p": 81, "S 3p": 6, "N 2p": 6, "H 1s": 1, "the rest": 7}}, "structure": {"cell": {"a": 4.79, "b": 8.565, "c": 8.032, "beta": 92.68}, "sites": [["C", "2e", 0.1696, 0.25, 0.4717], ["C", "4f", 0.2123, 0.6685, 0.9328], ["C", "4f", 0.3713, 0.5829, 0.8243], ["C", "4f", 0.4661, 0.1681, 0.2811], ["H", "4f", 0.0871, 0.6086, 1.0216], ["H", "4f", 0.22, 0.0103, 0.4188], ["H", "4f", 0.3696, 0.0435, 0.8232], ["N", "4f", 0.2845, 0.1228, 0.4008], ["S", "2e", 0.9333, 0.25, 0.6209]], "relaxed_in": "r²SCAN+rVV10", "starting_structure": "a measured one from the Crystallography Open Database"}, "ground_state": {"method": "r²SCAN+rVV10", "program": "our DFT code", "energy_above_hull_meV_per_atom": 147, "magnetic_order": "none"}, "notes_on_the_results": {"notes": ["What a shell has below the lowest energy that is counted, as in the 2s bands of N, O and F, is left out, so its count can be short. That limit may run through a band here, so the marks and centres of H 1s and N 2p may depend on it.", "The remaining notes are on the crystal's structure and ground state.", "Its volume ends 6% smaller than in the measured structure from which it began. The calculation leaves out thermal and zero-point expansion."]}, "run_times": {"this_property": ["Our DFT code, r²SCAN+rVV10 single point with density of states (32 atoms, 54 k-points, 588-point k-mesh for the density of states): 38 s on 16 vCPUs (Intel Xeon)."]}}